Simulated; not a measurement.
{"series": "recombinative desorption, as the site's atoms change (reaction: Cl* + H* → HCl(g); crystal: Si; face: (001)-2×1 with unrebonded SB steps; cover of the other sites: H; site: two neighbouring atoms of a step's edge)", "what_changes": "the site's atoms", "about": "These values are gathered from the members' own records, and the series may have further members that aren't given here. A pair of members is compared in the methods that have both. The methods disagree on it if two put it in opposite orders, each by more than any stated margin, and it's otherwise too close to tell if one is within that margin. Signs are counted likewise. A percentage is null where the mean size is within the margin. Agreement between methods doesn't show that they're right.", "quantities": [{"quantity": "the largest rise on the whole way from the reactants to the products, any desorption included, in eV", "methods_and_checks": [{"for": ["at two neighbouring atoms of a step's edge (Ge–Cl and Ge–H)"], "about": "Plane-wave PAW DFT on slabs in the DFT code, with no zero-point terms. A learned potential proposed the structures, r²SCAN+rVV10 converged them, and any other method is a single point on those. This sort of step missed our check against measurements. Against 6 measured barriers to the desorption of H₂ from Si, Ge and diamond, and of HCl and HBr from Ge, with zero-point terms added and the lowest of our mechanisms for each, r²SCAN+rVV10 was off by 0.33 eV on average (15% of their mean size), and too high in 4. On the same structures the error was 0.34 eV (15%) in HSE06-D3(BJ), 0.43 eV (19%) in rev-vdW-DF2, 0.49 eV (21%) in RPBE. Of 8 differences over 0.3 eV between those cases, r²SCAN+rVV10 had the right sign in 8, and was off by 0.63 eV (39%) on average. Most of the references rest on desorption peaks with an assumed prefactor, and are uncertain by about 15%. The largest misses, on diamond, are each for one mechanism. RPBE has no dispersion term, so can put a state that dispersion binds, as it does a large adsorbed molecule, far too high. The methods' agreement is therefore also counted without it. A value “on a cluster” is a hybrid's on the slab, corrected to the named method on a cluster that is cut from it, and so isn't independent of that hybrid's."}, {"for": ["at two neighbouring atoms of a step's edge (Si–Cl and Ge–H)", "at two neighbouring atoms of a step's edge (Si–Cl and Si–H)"], "about": "Plane-wave PAW DFT on slabs in the DFT code, with no zero-point terms. A learned potential proposed the structures, r²SCAN+rVV10 converged them, and any other method is a single point on those. This sort of step missed our check against measurements. Against 6 measured barriers to the desorption of H₂ from Si, Ge and diamond, and of HCl and HBr from Ge, with zero-point terms added and the lowest of our mechanisms for each, r²SCAN+rVV10 was off by 0.33 eV on average (15% of their mean size), and too high in 4. On the same structures the error was 0.34 eV (15%) in HSE06-D3(BJ), 0.43 eV (19%) in rev-vdW-DF2, 0.49 eV (21%) in RPBE. Of 8 differences over 0.3 eV between those cases, r²SCAN+rVV10 had the right sign in 8, and was off by 0.63 eV (39%) on average. Most of the references rest on desorption peaks with an assumed prefactor, and are uncertain by about 15%. The largest misses, on diamond, are each for one mechanism. RPBE has no dispersion term, so can put a state that dispersion binds, as it does a large adsorbed molecule, far too high. The methods' agreement is therefore also counted without it."}], "members": [{"member": "at two neighbouring atoms of a step's edge (Ge–Cl and Ge–H)", "note": "Its own record lists a doubt.", "r²SCAN+rVV10": 2.4, "HSE06-D3(BJ)": 2.44, "rev-vdW-DF2": 2.31, "RPBE": 1.96}, {"member": "at two neighbouring atoms of a step's edge (Si–Cl and Ge–H)", "note": "No saddle was found. Its own record lists a doubt.", "r²SCAN+rVV10": 2.84, "HSE06-D3(BJ)": 2.86, "rev-vdW-DF2": 2.76, "RPBE": 2.23}, {"member": "at two neighbouring atoms of a step's edge (Si–Cl and Si–H)", "note": "No path was found."}], "agreement": {"margin": 0.03, "all methods but RPBE": {"on_each_member's_sign": {"agree": 2, "disagree": 0}, "on_each_pair's_order": {"agree": 1, "disagree": 0}}, "all methods": {"on_each_member's_sign": {"agree": 2, "disagree": 0}, "on_each_pair's_order": {"agree": 1, "disagree": 0}}, "HSE06-D3(BJ) against r²SCAN+rVV10": {"on_each_member's_sign": {"agree": 2, "disagree": 0}, "on_each_pair's_order": {"agree": 1, "disagree": 0}, "mean_difference": 0.03, "mean_absolute_difference_as_percent_of_the_mean_size": 1.1, "mean_absolute_difference_in_changes_between_members_as_percent_of_their_mean_size": 4.5}, "rev-vdW-DF2 against r²SCAN+rVV10": {"on_each_member's_sign": {"agree": 2, "disagree": 0}, "on_each_pair's_order": {"agree": 1, "disagree": 0}, "mean_difference": -0.085, "mean_absolute_difference_as_percent_of_the_mean_size": 3.2, "mean_absolute_difference_in_changes_between_members_as_percent_of_their_mean_size": 2.3}, "RPBE against r²SCAN+rVV10": {"on_each_member's_sign": {"agree": 2, "disagree": 0}, "on_each_pair's_order": {"agree": 1, "disagree": 0}, "mean_difference": -0.525, "mean_absolute_difference_as_percent_of_the_mean_size": 20.0, "mean_absolute_difference_in_changes_between_members_as_percent_of_their_mean_size": 38.6}}}, {"quantity": "the reaction energy, in eV", "methods_and_checks": [{"for": ["at two neighbouring atoms of a step's edge (Ge–Cl and Ge–H)"], "about": "Plane-wave PAW DFT on slabs in the DFT code, with no zero-point terms. A learned potential proposed the structures, r²SCAN+rVV10 converged them, and any other method is a single point on those. This sort of step missed our check against measurements. Against 6 measured barriers to the desorption of H₂ from Si, Ge and diamond, and of HCl and HBr from Ge, with zero-point terms added and the lowest of our mechanisms for each, r²SCAN+rVV10 was off by 0.33 eV on average (15% of their mean size), and too high in 4. On the same structures the error was 0.34 eV (15%) in HSE06-D3(BJ), 0.43 eV (19%) in rev-vdW-DF2, 0.49 eV (21%) in RPBE. Of 8 differences over 0.3 eV between those cases, r²SCAN+rVV10 had the right sign in 8, and was off by 0.63 eV (39%) on average. Most of the references rest on desorption peaks with an assumed prefactor, and are uncertain by about 15%. The largest misses, on diamond, are each for one mechanism. RPBE has no dispersion term, so can put a state that dispersion binds, as it does a large adsorbed molecule, far too high. The methods' agreement is therefore also counted without it. A value “on a cluster” is a hybrid's on the slab, corrected to the named method on a cluster that is cut from it, and so isn't independent of that hybrid's."}, {"for": ["at two neighbouring atoms of a step's edge (Si–Cl and Ge–H)", "at two neighbouring atoms of a step's edge (Si–Cl and Si–H)"], "about": "Plane-wave PAW DFT on slabs in the DFT code, with no zero-point terms. A learned potential proposed the structures, r²SCAN+rVV10 converged them, and any other method is a single point on those. This sort of step missed our check against measurements. Against 6 measured barriers to the desorption of H₂ from Si, Ge and diamond, and of HCl and HBr from Ge, with zero-point terms added and the lowest of our mechanisms for each, r²SCAN+rVV10 was off by 0.33 eV on average (15% of their mean size), and too high in 4. On the same structures the error was 0.34 eV (15%) in HSE06-D3(BJ), 0.43 eV (19%) in rev-vdW-DF2, 0.49 eV (21%) in RPBE. Of 8 differences over 0.3 eV between those cases, r²SCAN+rVV10 had the right sign in 8, and was off by 0.63 eV (39%) on average. Most of the references rest on desorption peaks with an assumed prefactor, and are uncertain by about 15%. The largest misses, on diamond, are each for one mechanism. RPBE has no dispersion term, so can put a state that dispersion binds, as it does a large adsorbed molecule, far too high. The methods' agreement is therefore also counted without it."}], "members": [{"member": "at two neighbouring atoms of a step's edge (Ge–Cl and Ge–H)", "note": "Its own record lists a doubt.", "r²SCAN+rVV10": 2.4, "HSE06-D3(BJ)": 2.44, "rev-vdW-DF2": 2.31, "RPBE": 1.79}, {"member": "at two neighbouring atoms of a step's edge (Si–Cl and Ge–H)", "note": "Its own record lists a doubt.", "r²SCAN+rVV10": 2.84, "HSE06-D3(BJ)": 2.86, "rev-vdW-DF2": 2.76, "RPBE": 2.23}, {"member": "at two neighbouring atoms of a step's edge (Si–Cl and Si–H)", "note": "Its own record lists a doubt.", "r²SCAN+rVV10": 3.11, "HSE06-D3(BJ)": 3.12, "rev-vdW-DF2": 3.07, "RPBE": 2.55}], "agreement": {"margin": 0.03, "all methods but RPBE": {"on_each_member's_sign": {"agree": 3, "disagree": 0}, "on_each_pair's_order": {"agree": 3, "disagree": 0}}, "all methods": {"on_each_member's_sign": {"agree": 3, "disagree": 0}, "on_each_pair's_order": {"agree": 3, "disagree": 0}}, "HSE06-D3(BJ) against r²SCAN+rVV10": {"on_each_member's_sign": {"agree": 3, "disagree": 0}, "on_each_pair's_order": {"agree": 3, "disagree": 0}, "mean_difference": 0.0233, "mean_absolute_difference_as_percent_of_the_mean_size": 0.8, "mean_absolute_difference_in_changes_between_members_as_percent_of_their_mean_size": 4.2}, "rev-vdW-DF2 against r²SCAN+rVV10": {"on_each_member's_sign": {"agree": 3, "disagree": 0}, "on_each_pair's_order": {"agree": 3, "disagree": 0}, "mean_difference": -0.07, "mean_absolute_difference_as_percent_of_the_mean_size": 2.5, "mean_absolute_difference_in_changes_between_members_as_percent_of_their_mean_size": 7.0}, "RPBE against r²SCAN+rVV10": {"on_each_member's_sign": {"agree": 3, "disagree": 0}, "on_each_pair's_order": {"agree": 3, "disagree": 0}, "mean_difference": -0.593, "mean_absolute_difference_as_percent_of_the_mean_size": 21.3, "mean_absolute_difference_in_changes_between_members_as_percent_of_their_mean_size": 7.0}}}]}